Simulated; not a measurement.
{"subject": "A step of wet etching: the Ge–Ge bond of Ge(GeH₃)₂F–GeH₃, attacked in water by water, with 3 further water molecules", "context": "The cluster is a free molecule that stands for one site of germanium, with no lattice to hold it. The etchant is met in rinses and every aqueous bath. Clusters and etchants are crossed systematically, so this needn't be a workable etch, and one step's rate isn't a film's etch rate.", "cluster_smiles": "[F][Ge:1]([GeH3])([GeH3])[GeH3:2]", "etchant_smiles": "[OH2:3]", "numbered_atoms": "1 is the centre, 2 leaves it, and 3 or an atom like it attacks. Protons on N, O, S and halogens are free to move, so the names are of the starting forms.", "total_charge": 0, "method": {"search": "A learned potential (OrbMol-v2), with a correction for the solvent that we fitted to DFT, searched at random for the complexes, intermediates and saddles, with protons passing directly or by way of the other molecules. It kept only paths on which the named etchant breaks the named bond, though a water may bind the centre too, and which leave the cluster's other bonds whole. So an attack by another of the molecules, on another bond or on a capping group may be faster. Most of that search ran on a quicker network that we taught to copy the potential, which then refined the lowest. All structures are closed shells, so no path by way of radicals, or of the solid's own electrons and holes, was searched.", "structures_and_vibrations": "B3LYP-D4 in PySCF, in a C-PCM continuum of water with SMD's radii (but at least 2 Å for metals), then converged the lowest candidates, followed each saddle downhill to both its ends by relaxations in short steps, and gave the vibrations, by differences of its forces. Its basis is def2-SVP on H to F, and def2-TZVP on heavier atoms without the main groups' f functions, with diffuse functions on N, chalcogens and halogens. Every structure, vibration and energy here is from DFT or beyond. ", "energies": "Final energies are single points by PySCF, in the def2-TZVPD basis with density fitting, in SMD's continuum of water at 25 °C, with SMD18's radii for Br and I and at least 2 Å for each metal. Elements past Kr have def2's scalar-relativistic core potentials, and there is no other relativity, no spin–orbit coupling and no counterpoise correction. The second continuum is C-PCM, with 1.2 times the van der Waals radii (1.32 Å for H, and at least 2.4 Å for metals) and no surface tensions. The values in a vacuum are on the same structures. There most ions with two or more negative charges don't bind their last electrons, which only the basis holds in. CCSD(T) is a composite estimate of its basis limit in a vacuum, with ωB97M-V's solvation energy added: Hartree–Fock in quadruple zeta, MP2's correlation extrapolated from triple and quadruple zeta (both by PySCF), and Psi4's DLPNO-CCSD(T) less its local MP2 in triple zeta, with its normal cut-offs, but for a tight one on pairs and looser ones on triples. The bases are jun-cc-pV(n+d)Z for H, B to F and Al to Cl, cc-pwCVnZ for the d block, and aug-cc-pwCVnZ less its highest diffuse shell for the heavier p block, with core potentials from Cu on. The d block's outer cores and the heavier p block's d shells are correlated, and other cores are frozen. On 14 small reactions of ours, the local approximation was 0.014 eV (0.6% of their mean size) from canonical CCSD(T) on average, and at most 0.04 eV (3%), and bound every complex a little too weakly.", "charges_and_bond_orders": "Charges, Wiberg's bond orders (both in intrinsic atomic orbitals) and frontier levels are ωB97M-V's in SMD. Atoms are numbered by their lines in that point's own structure, and angles are in degrees.", "free_energies": "A free energy adds to each method's energy the zero-point and thermal terms of a rigid rotor and harmonic oscillator, with Grimme's free-rotor entropy for soft modes, at 1 mol/L. Each state is the lowest arrangement that was found for it, with no symmetry number or entropy of conformers, so values are for one bond. Changes of conformer and of hydrogen bonds, the moves of protons away from an intermediate's centre or within the reactants' and products' complexes, and a metal's uptake of water are all taken to be fast.", "barriers_and_rates": "The barrier is the largest rise in free energy along the path, from the separate reactants, their complex, or any intermediate that is reached before that rise's top. B3LYP-D4, with estimated thermal terms, judges which minima off the path are so reached. But where such a minimum seemed deep enough to raise the barrier, and its way in lay within about 30 kJ/mol of that top, ωB97M-V at 25 °C settles it for all methods. Every method's barrier is along the path that is lowest by ωB97M-V, which needn't be its own lowest. Rates are Eyring's, with no tunnelling or recrossing. The continuum is that of pure water at 25 °C at every temperature, which is a rough stand-in for a hot or concentrated bath, and its own entropy is counted in the energy. Bringing molecules together costs a gas's entropy here, so a barrier from the separate reactants probably grows too fast with temperature, by roughly 15 kJ/mol in 100 K, and these rates give no reliable activation energy."}, "known_errors": "These calculations missed their check against measurements, in every method. On 31 measured rates of molecules in water, ωB97M-V's barriers are 13 kJ/mol (17%) off on average, which is over a hundredfold in rate. It orders 49 of 53 clearly different pairs of molecules' rates rightly, but its differences are about as far off as the measured ones are large. Against 19 etch rates of Si, Ge and their compounds, each taken as one site's barrier, it's 27 kJ/mol (30%) off, and orders only 16 of 21 clear pairs rightly, so it doesn't predict selectivities. Its 22 activation energies are 30 kJ/mol (51%) too low on average. No molecule tested an oxidation, fluoride's attack on Si, or any bond of Si or Ge but Si–O, and nothing tested HfO₂, ZrO₂, a low-k film or any III–V compound but AlN. For bonds of Ge, ωB97M-V rightly makes SiGe slower than Si in TMAH, but with a barrier 40 kJ/mol (46%) too high. That of Ge in H₂O₂ is 57 (83%) too high, which wrongly makes it slower than Si there, though it really etches far faster. In our own tests, three new searches in place of the one, with an earlier and less thorough way of following them up, moved 102 barriers by 4 kJ/mol (6%) on average, 13 of them by over 10, and by at most 26. Converging and vibrating the structures again in a triple-zeta basis on every atom moved 21 smaller cases' barriers by 1.2 kJ/mol (1.4%) on average, and by at most 4. The forces leave out the grid's response. Adding it, on a finer grid, moved 34 structures' free energies by 0.3 kJ/mol on average (0.4% of a typical barrier), and by at most 3.", "separate_reactants": {"about": "The zero of every level is the cluster alone at 1 mol/L, and the etchant together with its waters at 13.8 mol/L, which is pure water's 55.3 shared among such clusters, each in the continuum.", "cluster": {"centre": "Ge2", "centre's_charge": 0.51, "centre's_neighbours": [{"atoms": "Ge2–Ge5", "group": "GeH₃, which leaves", "length_ang": 2.447, "bond_order": 0.96, "charge": 0.28}, {"atoms": "Ge2–F1", "group": "F", "length_ang": 1.838, "bond_order": 0.57, "charge": -0.61, "hydrogen_bonds_accepted": 0, "angle_from_the_leaving_atom": 104}, {"atoms": "Ge2–Ge3", "group": "GeH₃", "length_ang": 2.446, "bond_order": 0.96, "charge": 0.28, "angle_from_the_leaving_atom": 114}, {"atoms": "Ge2–Ge4", "group": "GeH₃", "length_ang": 2.446, "bond_order": 0.96, "charge": 0.28, "angle_from_the_leaving_atom": 115}], "highest_filled_eV": -9.252, "lowest_empty_eV": 0.927}, "etchant_with_its_waters": {"molecules": "4 H₂O", "highest_filled_eV": -11.552}}, "mechanism": "direct: no adduct of the new group was found to lie on the path", "lowest_path_found": [{"point": "the reactants' complex", "molecules": "Ge₄H₉F + 4 H₂O", "free_energy_at_25_C_kJ_per_mol": {"ωB97M-V": 17.3, "PBE0-D3(BJ)": 20.3, "r²SCAN-D4": 18.9, "LC-ωPBE-D3(BJ)": 18.1, "ωB97M-V in C-PCM": 18.1}, "energy_without_thermal_terms_by_ωB97M-V_kJ_per_mol": -31.4, "centre": "Ge2", "centre's_charge": 0.49, "centre's_neighbours": [{"atoms": "Ge2–Ge5", "group": "GeH₃, which leaves", "length_ang": 2.444, "bond_order": 0.96, "charge": 0.28}, {"atoms": "Ge2–F1", "group": "F", "length_ang": 1.865, "bond_order": 0.52, "charge": -0.64, "hydrogen_bonds_accepted": 0, "angle_from_the_leaving_atom": 101}, {"atoms": "Ge2–Ge3", "group": "GeH₃", "length_ang": 2.445, "bond_order": 0.96, "charge": 0.28, "angle_from_the_leaving_atom": 117}, {"atoms": "Ge2–Ge4", "group": "GeH₃", "length_ang": 2.448, "bond_order": 0.96, "charge": 0.28, "angle_from_the_leaving_atom": 117}]}, {"point": "saddle 1", "what": "Between the two ends of its descents, Ge2–O8 forms, Ge2–Ge5 breaks and H23 moves from O8 to Ge5.", "unstable_mode_per_cm": "42i", "that_mode_mostly_changes": ["Ge2–Ge5", "Ge5–H23"], "free_energy_at_25_C_kJ_per_mol": {"ωB97M-V": 151.5, "PBE0-D3(BJ)": 149.4, "r²SCAN-D4": 146.2, "LC-ωPBE-D3(BJ)": 165.3, "ωB97M-V in C-PCM": 162.6}, "energy_without_thermal_terms_by_ωB97M-V_kJ_per_mol": 112.9, "centre": "Ge2", "centre's_charge": 0.92, "centre's_neighbours": [{"atoms": "Ge2–Ge5", "group": "GeH₃, which leaves", "length_ang": 3.643, "bond_order": 0.08, "charge": -0.34}, {"atoms": "Ge2–F1", "group": "F", "length_ang": 1.809, "bond_order": 0.61, "charge": -0.59, "hydrogen_bonds_accepted": 0, "angle_from_the_leaving_atom": 156}, {"atoms": "Ge2–Ge3", "group": "GeH₃", "length_ang": 2.453, "bond_order": 0.94, "charge": 0.32, "angle_from_the_leaving_atom": 80}, {"atoms": "Ge2–Ge4", "group": "GeH₃", "length_ang": 2.454, "bond_order": 0.93, "charge": 0.3, "angle_from_the_leaving_atom": 85}, {"atoms": "Ge2–O8", "group": "OH₂", "length_ang": 1.924, "bond_order": 0.56, "charge": -0.69, "hydrogen_bonds_accepted": 0, "angle_from_the_leaving_atom": 63}], "other_changing_bonds": [{"atoms": "Ge5–H23", "length_ang": 2.288, "bond_order": 0.16}, {"atoms": "O8–H23", "length_ang": 1.02, "bond_order": 0.67}], "other_imaginary_modes_counted_as_real_per_cm": ["23i"]}, {"point": "the products' complex", "molecules": "Ge₃H₇OF + GeH₄ + 3 H₂O", "free_energy_at_25_C_kJ_per_mol": {"ωB97M-V": 12.6, "PBE0-D3(BJ)": 24.2, "r²SCAN-D4": 15.4, "LC-ωPBE-D3(BJ)": 12.6, "ωB97M-V in C-PCM": 27.1}, "energy_without_thermal_terms_by_ωB97M-V_kJ_per_mol": -27.9, "centre": "Ge2", "centre's_charge": 0.96, "centre's_neighbours": [{"atoms": "Ge2–Ge5", "group": "GeH₄, which leaves", "length_ang": 4.112, "bond_order": 0, "charge": 0.38}, {"atoms": "Ge2–F1", "group": "F", "length_ang": 1.824, "bond_order": 0.57, "charge": -0.61, "hydrogen_bonds_accepted": 0}, {"atoms": "Ge2–Ge3", "group": "GeH₃", "length_ang": 2.454, "bond_order": 0.93, "charge": 0.27}, {"atoms": "Ge2–Ge4", "group": "GeH₃", "length_ang": 2.449, "bond_order": 0.94, "charge": 0.27}, {"atoms": "Ge2–O7", "group": "OH", "length_ang": 1.813, "bond_order": 0.77, "charge": -0.85, "hydrogen_bonds_accepted": 1}]}], "barrier": {"at_25_C_kJ_per_mol": {"ωB97M-V": 151.5, "PBE0-D3(BJ)": 149.4, "r²SCAN-D4": 146.2, "LC-ωPBE-D3(BJ)": 165.3, "ωB97M-V in C-PCM": 162.6}, "range_over_the_methods_kJ_per_mol": 19.1, "that_range_as_percent_of_ωB97M-V's_barrier": 13, "by_ωB97M-V_it_runs": "from the separate reactants to saddle 1", "its_parts_by_ωB97M-V_kJ_per_mol": {"energy_in_a_vacuum": 137.4, "the_continuum": -24.5, "zero_point_energy": -5.0, "thermal_enthalpy": 0.7, "minus_T_times_entropy": 42.8}, "the_same_rise_by_the_structures'_B3LYP-D4_kJ_per_mol": 158.6}, "rates": [{"celsius": 25, "barrier_by_ωB97M-V_kJ_per_mol": 151.5, "log10_of_the_rate_per_second_in_pure_water": {"ωB97M-V": -13.7, "PBE0-D3(BJ)": -13.4, "r²SCAN-D4": -12.8, "LC-ωPBE-D3(BJ)": -16.2, "ωB97M-V in C-PCM": -15.7}}, {"celsius": 80, "barrier_by_ωB97M-V_kJ_per_mol": 160.0, "log10_of_the_rate_per_second_in_pure_water": {"ωB97M-V": -10.8, "PBE0-D3(BJ)": -10.5, "r²SCAN-D4": -10.0, "LC-ωPBE-D3(BJ)": -12.8, "ωB97M-V in C-PCM": -12.4}}, {"celsius": 160, "barrier_by_ωB97M-V_kJ_per_mol": 172.5, "log10_of_the_rate_per_second_in_pure_water": {"ωB97M-V": -7.8, "PBE0-D3(BJ)": -7.6, "r²SCAN-D4": -7.2, "LC-ωPBE-D3(BJ)": -9.5, "ωB97M-V in C-PCM": -9.2}}], "another_path": {"mechanism": "direct: no adduct of the new group was found to lie on the path", "points": ["the reactants' complex", {"point": "saddle 2", "what": "Between the two ends of its descents, Ge2–O7 forms, Ge2–Ge5 breaks and H25 moves from O7 to O9.", "unstable_mode_per_cm": "34i", "that_mode_mostly_changes": ["Ge2–Ge5"], "free_energy_at_25_C_kJ_per_mol": {"ωB97M-V": 154.2, "PBE0-D3(BJ)": 149.4, "r²SCAN-D4": 142.8, "LC-ωPBE-D3(BJ)": 164.9, "ωB97M-V in C-PCM": 164.4}, "energy_without_thermal_terms_by_ωB97M-V_kJ_per_mol": 112.7, "centre": "Ge2", "centre's_charge": 0.95, "centre's_neighbours": [{"atoms": "Ge2–Ge5", "group": "GeH₃, which leaves", "length_ang": 3.688, "bond_order": 0.07, "charge": -0.4}, {"atoms": "Ge2–F1", "group": "F", "length_ang": 1.818, "bond_order": 0.59, "charge": -0.6, "hydrogen_bonds_accepted": 0, "angle_from_the_leaving_atom": 160}, {"atoms": "Ge2–Ge3", "group": "GeH₃", "length_ang": 2.453, "bond_order": 0.93, "charge": 0.28, "angle_from_the_leaving_atom": 90}, {"atoms": "Ge2–Ge4", "group": "GeH₃", "length_ang": 2.453, "bond_order": 0.93, "charge": 0.28, "angle_from_the_leaving_atom": 77}, {"atoms": "Ge2–O7", "group": "OH", "length_ang": 1.85, "bond_order": 0.67, "charge": -0.8, "hydrogen_bonds_accepted": 1, "angle_from_the_leaving_atom": 67}], "other_changing_bonds": [{"atoms": "O7–H25", "length_ang": 1.436, "bond_order": 0.24}, {"atoms": "O9–H25", "length_ang": 1.058, "bond_order": 0.59}]}, {"point": "intermediate 1", "what": "an intermediate with the bond broken and a new group on the centre", "molecules": "Ge₃H₇OF + GeH₃⁻ + H₃O⁺ + 2 H₂O", "free_energy_at_25_C_kJ_per_mol": {"ωB97M-V": 140.3, "PBE0-D3(BJ)": 135.8, "r²SCAN-D4": 128.5, "LC-ωPBE-D3(BJ)": 154.9, "ωB97M-V in C-PCM": 152.8}, "energy_without_thermal_terms_by_ωB97M-V_kJ_per_mol": 98.9, "centre": "Ge2", "centre's_charge": 0.93, "centre's_neighbours": [{"atoms": "Ge2–Ge5", "group": "GeH₃, which leaves", "length_ang": 4.351, "bond_order": 0, "charge": -0.36}, {"atoms": "Ge2–F1", "group": "F", "length_ang": 1.844, "bond_order": 0.54, "charge": -0.58, "hydrogen_bonds_accepted": 1, "angle_from_the_leaving_atom": 88}, {"atoms": "Ge2–Ge3", "group": "GeH₃", "length_ang": 2.445, "bond_order": 0.94, "charge": 0.3, "angle_from_the_leaving_atom": 150}, {"atoms": "Ge2–Ge4", "group": "GeH₃", "length_ang": 2.451, "bond_order": 0.94, "charge": 0.29, "angle_from_the_leaving_atom": 74}, {"atoms": "Ge2–O9", "group": "OH", "length_ang": 1.822, "bond_order": 0.76, "charge": -0.81, "hydrogen_bonds_accepted": 1, "angle_from_the_leaving_atom": 44}]}, {"point": "saddle 3", "what": "Between the two ends of its descents, H23 moves from O6 to O8 and H24 moves from O8 to Ge5.", "unstable_mode_per_cm": "555i", "that_mode_mostly_changes": ["O8–H23", "O6–H23"], "free_energy_at_25_C_kJ_per_mol": {"ωB97M-V": 138.0, "PBE0-D3(BJ)": 132.0, "r²SCAN-D4": 124.2, "LC-ωPBE-D3(BJ)": 150.3, "ωB97M-V in C-PCM": 153.8}, "energy_without_thermal_terms_by_ωB97M-V_kJ_per_mol": 105.9, "note": "By ωB97M-V, with the thermal terms, it lies under a neighbouring minimum, and so is no barrier from that side.", "centre": "Ge2", "centre's_charge": 0.92, "centre's_neighbours": [{"atoms": "Ge2–Ge5", "group": "GeH₃, which leaves", "length_ang": 4.264, "bond_order": 0, "charge": -0.34}, {"atoms": "Ge2–F1", "group": "F", "length_ang": 1.833, "bond_order": 0.56, "charge": -0.58, "hydrogen_bonds_accepted": 1, "angle_from_the_leaving_atom": 86}, {"atoms": "Ge2–Ge3", "group": "GeH₃", "length_ang": 2.451, "bond_order": 0.94, "charge": 0.31, "angle_from_the_leaving_atom": 71}, {"atoms": "Ge2–Ge4", "group": "GeH₃", "length_ang": 2.447, "bond_order": 0.94, "charge": 0.32, "angle_from_the_leaving_atom": 149}, {"atoms": "Ge2–O8", "group": "OH", "length_ang": 1.847, "bond_order": 0.7, "charge": -0.74, "hydrogen_bonds_accepted": 1, "angle_from_the_leaving_atom": 45}], "other_changing_bonds": [{"atoms": "O6–H23", "length_ang": 1.182, "bond_order": 0.44}, {"atoms": "O8–H23", "length_ang": 1.234, "bond_order": 0.4}, {"atoms": "O8–H24", "length_ang": 1.031, "bond_order": 0.66}]}, "the products' complex"], "barrier_at_25_C_kJ_per_mol": {"ωB97M-V": 154.2, "PBE0-D3(BJ)": 149.4, "r²SCAN-D4": 142.8, "LC-ωPBE-D3(BJ)": 164.9, "ωB97M-V in C-PCM": 164.4}}, "net_reaction": {"about": "That bond's reaction with the neutral reagent, between separate molecules in the continuum with no explicit water, each at 1 mol/L but for water, which is pure. Against eight measured equilibria, ωB97M-V's net reactions are 28 kJ/mol (109%) too favourable for the four in which HF replaces a borate's OH, and 6 (47%) off on average for the rest.", "smiles": "O + [F][Ge]([GeH3])([GeH3])[GeH3] >> [GeH4] + [OH][Ge]([F])([GeH3])[GeH3]", "free_energy_at_25_C_kJ_per_mol": {"ωB97M-V": -13.1, "PBE0-D3(BJ)": -0.2, "r²SCAN-D4": -12.2, "LC-ωPBE-D3(BJ)": -7.8, "CCSD(T)": -6.3, "ωB97M-V in C-PCM": -13.5}, "energy_without_thermal_terms_by_ωB97M-V_kJ_per_mol": 5.3}, "other_saddles_or_held_points": {"about": "These are the structures' own B3LYP-D4 energies, with no thermal terms, above the reactants' complex. None is on the paths above.", "list": [{"between": ["intermediate 1", "an intermediate with the bond broken and a new group on the centre"], "is_a_saddle": true, "energy_kJ_per_mol": 137.0, "changing_bonds_ang": ["O–H 1.15", "O–H 1.27"]}, {"between": ["intermediate 1", "an adduct"], "is_a_saddle": true, "energy_kJ_per_mol": 141.7, "changing_bonds_ang": ["Ge–Ge 3.73"]}]}, "starts_in_the_search": 9042, "series": ["Ge–GeH₃, with F or GeH₃ on the centre, in which what changes is the number of GeH₃ groups on the centre", "MF with three M′H₃ groups, one of which leaves, in which what changes is the elements M and M′", "Ge(GeH₃)₂F–GeH₃ with each etchant"], "structures_ang": {"the separate cluster": ["F 1.249 -1.883 0.340", "Ge 0.244 -0.369 0.066", "Ge -1.740 -1.193 -1.103", "Ge 1.712 1.050 -1.282", "Ge -0.183 0.462 2.327", "H -2.492 -2.213 -0.225", "H -1.338 -1.865 -2.431", "H -2.669 0.000 -1.400", "H 3.012 1.353 -0.511", "H 2.061 0.346 -2.608", "H 0.983 2.373 -1.587", "H 1.146 0.768 3.044", "H -1.016 1.755 2.228", "H -0.970 -0.585 3.141"], "the reactants' complex": ["F 2.994 0.409 -2.324", "Ge 1.773 0.163 -0.936", "Ge 1.905 2.334 0.181", "Ge -0.259 -0.267 -2.230", "Ge 2.757 -1.749 0.227", "O -3.689 -0.148 0.365", "O -1.788 -2.105 0.683", "O 0.030 -0.153 1.171", "O -1.889 1.795 1.113", "H 3.115 3.124 -0.361", "H 2.070 2.151 1.702", "H 0.625 3.152 -0.082", "H -0.639 -1.761 -2.178", "H 0.002 0.119 -3.702", "H -1.439 0.565 -1.699", "H 4.054 -2.195 -0.482", "H 1.764 -2.928 0.237", "H 3.091 -1.374 1.685", "H -3.118 0.620 0.621", "H -4.396 -0.169 1.028", "H -2.537 -1.472 0.543", "H -1.592 -2.458 -0.199", "H 0.494 -0.300 2.009", "H -0.561 -0.941 1.044", "H -1.641 2.421 0.415", "H -1.127 1.167 1.166"], "saddle 1": ["F 3.058 0.849 1.389", "Ge 1.864 0.865 0.029", "Ge 2.222 2.963 -1.191", "Ge 1.729 -1.451 -0.771", "Ge -1.404 1.246 -1.535", "O -2.280 -1.988 2.063", "O -2.184 -2.309 -0.654", "O 0.366 1.187 1.192", "O -0.109 -0.642 2.846", "H 3.730 3.263 -1.147", "H 1.419 4.059 -0.477", "H 1.742 2.759 -2.633", "H 0.827 -2.232 0.195", "H 3.156 -2.023 -0.778", "H 1.137 -1.428 -2.186", "H -2.584 0.174 -1.682", "H -2.276 2.494 -1.995", "H -0.754 0.951 -2.954", "H -2.250 -2.133 1.083", "H -2.347 -2.875 2.449", "H -1.275 -2.556 -0.891", "H -2.300 -1.418 -1.042", "H -0.400 1.254 0.521", "H 0.149 0.419 1.881", "H -0.919 -1.163 2.576", "H -0.317 -0.265 3.715"], "the products' complex": ["F -2.250 2.556 -1.577", "Ge -1.361 1.116 -0.896", "Ge -0.560 -0.082 -2.882", "Ge -2.879 0.254 0.822", "Ge 0.095 -2.536 0.308", "O 0.507 1.148 2.505", "O -0.001 1.964 -0.048", "O 2.476 1.212 -0.901", "O 3.016 0.359 1.663", "H -1.658 -1.047 -3.359", "H 0.715 -0.865 -2.526", "H -0.255 0.958 -3.975", "H -2.069 -0.570 1.836", "H -3.546 1.451 1.524", "H -3.947 -0.629 0.156", "H -1.208 -2.494 -0.509", "H -0.192 -3.120 1.703", "H 1.126 -3.421 -0.417", "H 0.647 -1.112 0.449", "H -0.090 0.402 2.675", "H 0.884 1.749 -0.445", "H 0.248 1.467 1.603", "H 2.335 0.439 -1.469", "H 2.739 0.839 -0.022", "H 3.100 -0.604 1.732", "H 2.127 0.566 2.047"], "saddle 2": ["F -1.614 1.295 2.402", "Ge -0.921 -0.082 1.438", "Ge -2.339 -0.194 -0.561", "Ge -0.628 -1.903 3.055", "Ge 1.565 -2.237 -0.227", "O 0.118 2.709 -2.252", "O 0.687 0.776 1.119", "O 0.770 0.142 -2.573", "O 0.628 3.075 0.154", "H -3.798 -0.308 -0.082", "H -1.956 -1.431 -1.385", "H -2.153 1.091 -1.383", "H -0.669 -3.244 2.309", "H 0.719 -1.721 3.774", "H -1.789 -1.821 4.063", "H 0.597 -3.460 -0.547", "H 2.237 -2.893 1.059", "H 2.715 -2.669 -1.246", "H 0.350 1.747 -2.397", "H -0.841 2.768 -2.392", "H 1.215 0.144 0.573", "H 1.506 3.488 0.237", "H 1.583 0.022 -3.089", "H 0.933 -0.355 -1.737", "H 0.678 2.103 0.571", "H 0.410 2.958 -0.883"], "intermediate 1": ["F -0.801 1.449 -1.188", "Ge -0.880 1.355 0.652", "Ge 0.370 3.323 1.385", "Ge -3.219 0.788 1.114", "Ge -1.186 -2.970 0.282", "O 1.741 1.459 -2.203", "O 2.327 -0.292 -0.406", "O 2.116 -2.640 -1.458", "O 0.204 -0.074 0.971", "H 1.779 3.244 0.774", "H 0.443 3.311 2.920", "H -0.363 4.581 0.892", "H -3.749 -0.075 -0.041", "H -3.272 0.019 2.443", "H -4.018 2.098 1.220", "H -1.431 -4.233 1.229", "H -2.508 -3.182 -0.588", "H -0.245 -3.781 -0.744", "H 2.162 2.318 -2.042", "H 0.801 1.579 -1.947", "H 2.276 -1.224 -0.826", "H 2.185 0.397 -1.150", "H 1.262 -3.027 -1.167", "H 2.792 -3.265 -1.151", "H 1.490 -0.199 0.199", "H -0.274 -0.957 0.831"], "saddle 3": ["F -1.630 0.083 -0.883", "Ge -0.085 -0.643 -1.552", "Ge 0.855 1.096 -3.000", "Ge -0.665 -2.978 -1.996", "Ge 1.950 2.230 0.853", "O 0.038 -1.972 1.860", "O -1.644 1.718 1.348", "O 0.923 -0.716 -0.005", "O -1.279 -0.216 3.209", "H 0.261 0.906 -4.405", "H 2.380 0.918 -3.023", "H 0.458 2.460 -2.417", "H -1.097 -3.594 -0.655", "H 0.582 -3.684 -2.550", "H -1.813 -3.011 -3.015", "H 2.663 3.258 -0.134", "H 0.708 3.195 1.176", "H 2.783 2.643 2.149", "H -0.567 -2.641 1.495", "H -0.529 -1.323 2.413", "H -0.810 2.224 1.291", "H -1.660 1.189 0.525", "H 0.476 -1.359 0.949", "H 1.304 0.194 0.295", "H -1.448 0.524 2.563", "H -2.156 -0.503 3.509"]}, "run_times": ["search by a learned potential (OrbMol-v2) plus a model of solvation (26 atoms): 876 s on 32 vCPUs (AMD EPYC).", "convergence of saddles, with the descents to their ends, by B3LYP-D4 in C-PCM water, in PySCF, 10 runs (26 atoms): 721 to 1,979 s each on 16 vCPUs (AMD EPYC, Intel Xeon).", "relaxation of the lowest candidates by B3LYP-D4 in C-PCM water, in PySCF, 3 runs (26 atoms): 414 to 648 s each on 16 vCPUs (AMD EPYC).", "vibrations by B3LYP-D4 in C-PCM water, in PySCF, 6 runs (26 atoms): 645 to 845 s each on 32 vCPUs (AMD EPYC).", "search by a learned potential (OrbMol-v2) plus a model of solvation, 3 runs (12 to 14 atoms): 25 to 287 s each on 16 vCPUs (AMD EPYC).", "relaxation of the lowest candidates by B3LYP-D4 in C-PCM water, in PySCF (14 atoms): 65 s on 8 vCPUs (AMD EPYC).", "vibrations by B3LYP-D4 in C-PCM water, in PySCF, 2 runs (12 to 14 atoms): 124 to 234 s each on 16 vCPUs (AMD EPYC, Intel Xeon).", "relaxation of the lowest candidates by B3LYP-D4 in C-PCM water, in PySCF, 4 runs (3 to 12 atoms): 17 to 145 s each on 4 vCPUs (AMD EPYC).", "vibrations by B3LYP-D4 in C-PCM water, in PySCF, 3 runs (3 to 12 atoms): 7 to 235 s each on 4 vCPUs (AMD EPYC, Intel Xeon).", "search by a learned potential (OrbMol-v2) plus a model of solvation, 2 runs (3 to 5 atoms): 10 to 15 s each on 4 vCPUs (AMD EPYC).", "def2-TZVPD single points in PySCF, in four functionals in SMD water, and in ωB97M-V also in C-PCM and a vacuum, 6 runs (26 atoms): 580 to 891 s each on 8 vCPUs (AMD EPYC, Intel Xeon).", "def2-TZVPD single points in PySCF, in four functionals in SMD water, and in ωB97M-V also in C-PCM and a vacuum, 5 runs (3 to 14 atoms): 18 to 253 s each on 4 vCPUs (AMD EPYC)."]}